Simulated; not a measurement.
{"formula": "MgCoSiO4", "space_group": "Pnma", "property": "band gap", "method": {"name": "HSE06, without phonons or spin–orbit coupling", "program": "dft", "known_error": "In our tests on 44 magnetic insulators of 3d metals, HSE06 missed the measured gap, mostly an edge of absorption, by 0.7 eV on average, and was usually too wide."}, "notes": ["Excitations within a partly filled d shell can absorb light far below this gap.", "The remaining notes are on the crystal's structure and ground state.", "r²SCAN+U can choose the wrong magnetic order, or give one to a crystal that really has none."], "structure": {"cell": {"a": 10.2, "b": 6.02, "c": 4.775}, "sites": [["Mg", "4a", 0, 0, 0], ["Co", "4c", 0.2207, 0.25, 0.4885], ["Si", "4c", 0.4054, 0.25, 0.9262], ["O", "4c", 0.0517, 0.25, 0.7264], ["O", "4c", 0.4118, 0.25, 0.2637], ["O", "8d", 0.1631, 0.5334, 0.2769]], "relaxed_in": "r²SCAN+U (U = 2.3 eV on Co)", "starting_structure": "a calculated one from the Materials Project"}, "values": {"band_gap_eV": 4.53, "gap_type": "direct", "valence_top_at": "Γ", "conduction_bottom_at": "Γ", "least_direct_gap_eV": 4.53, "sizes_of_the_largest_moments_within_atomic_spheres_μB": {"Co": 2.63}}, "ground_state": {"method": "r²SCAN+U", "program": "dft", "energy_above_hull_meV_per_atom": 13, "band_gap_eV": 3.38, "magnetic_order": "antiferromagnetic"}, "run_times": {"this_property": ["HSE06 single point with band energies (28 atoms, 16 k-points, bands at 4 k-points, spin-polarised): 99 s on 16 vCPUs (AMD EPYC)."]}}